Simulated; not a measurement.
{"film": "amorphous In–Ga–Zn oxide (In:Ga:Zn = 1:3:2)", "defect": "none", "method": "Plane-wave PAW DFT in VASP 6.6.1, with the potentials In_d, Ga_d_GW, Zn, O and H, at 450 eV, in a periodic amorphous cell of about 72 metal atoms, made self-consistent at the one k-point (¼, ¼, ¼). Each run begins with a rough one in PBEsol, which in a charged cell gives a BRMIX warning, as it starts from neutral atoms. Every run is a single point at a structure that r²SCAN relaxed in our DFT code, in a cell that a learned potential had quenched. r²SCAN and LAK are meta-GGAs, and HSE06 is a screened hybrid. A shift is a core electron's binding energy, as XPS sees it, less its element's mean in the perfect cell. An initial-state shift has no hole, and is that of the depth of r²SCAN's 1s level, for the metals too. A shift with the hole comes from the cost in total energy of taking an electron from one atom's O 1s, In 3d, Ga 2p or Zn 2p shell and out of the cell, while the valence electrons relax, without spin, and the atoms and the other core electrons are held. That cost less the 1s level's depth is set against its mean over eight O, or two atoms of that metal, drawn at random from the perfect cell, and the difference is added to the initial-state shift. So a cell's drawn atoms of one element have the same mean shift in every method, and the methods' agreement on the metals is partly by construction. The crystals were relaxed in r²SCAN in VASP, and then run likewise. In, Ga and Zn count as bonded to O within 2.65, 2.35 and 2.5 Å, and to H within 2.45, 2.2 and 2.25, and H to O within 1.3.", "film's_making": "The film is modelled by 8 cubic, periodic and stoichiometric cells of 168 atoms, with no surface and no hydrogen of their own. A learned potential cooled each from a melt, at 10 K/ps from 1,900 to 700 K, at no pressure. r²SCAN relaxed the cells to zero pressure, though a cube keeps a shear stress of about 1 GPa, and aged them: it put a vacancy (neutral, and +2) or a proton at each O, or a hydride beside each metal atom, relaxed, undid that and relaxed again, and kept any form that was over 0.04 eV lower with no O–O or metal–metal bond. A wider search can still find lower ones. A sputtered or ALD film isn't made so, and its structure may differ.", "known_errors": "An initial-state shift can have the wrong sign beside a defect: in our first 450 or so defects, r²SCAN's hole added 0.4 to 1.0 eV at a hydroxyl, and took 0.3 to 1.0 eV from a metal with trapped electrons, 0.2 ± 0.1 from a hydride's metal and 0.1 ± 0.2 from an O beside a vacancy. Beside a charged defect that was alone, with no free carriers, the shifts would be roughly 0.2 eV higher for each positive charge and lower for each negative one, which can be 100% of them, and that isn't added. The few drawn atoms leave the zero of the shifts with a hole unsure by about 0.04 eV, or 8% of a shift of 0.5 eV. In five defects' cells, a cutoff of 600 eV or four k-points moved r²SCAN's shifts by at most 0.01 eV, or 2% of their mean size. Between gases, such shifts were within about 5% of those of PySCF with all electrons, though each metal had only two or three gases. No larger cell was tried, and no second code has repeated a film.", "lab_check": "Against hydroxyls' measured O 1s shifts in eight crystalline hydroxides and oxyhydroxides, r²SCAN's were 14% (0.16 eV) off on average, mostly too small, which passes our bar of 25%. LAK's and HSE06's were 12% off. In amorphous InGaZnO₄, ZnGa₂O₄ and ZnAl₂O₄, seven separations of O 1s from a metal's line, less the same in that metal's own oxide, were 92% (0.23 eV) off in r²SCAN, which misses that bar, though the sources themselves scatter by 0.1 to 0.3 eV. The shifts of metal–metal bonds in GaSe and InSe had the right sign and were 33% too small, but are too few for a test. No shift at a vacancy or a hydride was checked.", "summary_of": "XPS shifts", "density_g/cm³": 5.48, "cells": 8, "the Ga 2p shift of an atom drawn at random, with the hole, in eV": {"values": 16, "mean": {"r²SCAN": -0.05, "LAK": -0.05, "HSE06": -0.05}, "standard_deviation": {"r²SCAN": 0.21, "LAK": 0.22, "HSE06": 0.22}, "least": {"r²SCAN": -0.54, "LAK": -0.56, "HSE06": -0.56}, "most": {"r²SCAN": 0.33, "LAK": 0.33, "HSE06": 0.34}, "mean_by_the_atom's_neighbours,_or_for_a_hydroxyl's_H_by_its_O's": {"4 O (13 values)": {"r²SCAN": -0.04, "LAK": -0.04, "HSE06": -0.04}, "5 O (3 values)": {"r²SCAN": -0.08, "LAK": -0.07, "HSE06": -0.09}}}, "the In 3d shift of an atom drawn at random, with the hole, in eV": {"values": 16, "mean": {"r²SCAN": -0.08, "LAK": -0.08, "HSE06": -0.08}, "standard_deviation": {"r²SCAN": 0.28, "LAK": 0.28, "HSE06": 0.29}, "least": {"r²SCAN": -0.51, "LAK": -0.52, "HSE06": -0.51}, "most": {"r²SCAN": 0.51, "LAK": 0.51, "HSE06": 0.52}, "mean_by_the_atom's_neighbours,_or_for_a_hydroxyl's_H_by_its_O's": {"5 O (9 values)": {"r²SCAN": -0.01, "LAK": -0.01, "HSE06": -0.01}, "6 O (6 values)": {"r²SCAN": -0.21, "LAK": -0.2, "HSE06": -0.21}}}, "the O 1s shift of an atom drawn at random, with the hole, in eV": {"values": 64, "mean": {"r²SCAN": 0.0, "LAK": 0.0, "HSE06": 0.0}, "standard_deviation": {"r²SCAN": 0.39, "LAK": 0.4, "HSE06": 0.41}, "least": {"r²SCAN": -0.83, "LAK": -0.88, "HSE06": -0.88}, "most": {"r²SCAN": 0.94, "LAK": 0.95, "HSE06": 0.97}, "mean_by_the_atom's_neighbours,_or_for_a_hydroxyl's_H_by_its_O's": {"Ga2Zn (17 values)": {"r²SCAN": 0.18, "LAK": 0.2, "HSE06": 0.19}, "Ga3 (7 values)": {"r²SCAN": 0.43, "LAK": 0.45, "HSE06": 0.45}, "GaZn2 (4 values)": {"r²SCAN": -0.29, "LAK": -0.31, "HSE06": -0.32}, "GaZn3 (3 values)": {"r²SCAN": -0.22, "LAK": -0.27, "HSE06": -0.25}, "In2Ga (4 values)": {"r²SCAN": -0.51, "LAK": -0.5, "HSE06": -0.5}, "InGa2 (7 values)": {"r²SCAN": 0.12, "LAK": 0.14, "HSE06": 0.13}, "InGaZn (5 values)": {"r²SCAN": -0.38, "LAK": -0.38, "HSE06": -0.38}, "InZn3 (3 values)": {"r²SCAN": -0.39, "LAK": -0.42, "HSE06": -0.41}}}, "the Zn 2p shift of an atom drawn at random, with the hole, in eV": {"values": 16, "mean": {"r²SCAN": -0.04, "LAK": -0.04, "HSE06": -0.04}, "standard_deviation": {"r²SCAN": 0.22, "LAK": 0.22, "HSE06": 0.23}, "least": {"r²SCAN": -0.44, "LAK": -0.43, "HSE06": -0.47}, "most": {"r²SCAN": 0.35, "LAK": 0.36, "HSE06": 0.36}, "mean_by_the_atom's_neighbours,_or_for_a_hydroxyl's_H_by_its_O's": {"4 O (9 values)": {"r²SCAN": -0.01, "LAK": -0.02, "HSE06": -0.01}, "5 O (6 values)": {"r²SCAN": 0.0, "LAK": 0.0, "HSE06": 0.0}}}, "the binding energy of O 1s less Ga 2p's, less the same in crystalline β-Ga₂O₃, in eV": {"values": 8, "mean": {"r²SCAN": -0.17, "LAK": -0.15, "HSE06": -0.18}, "standard_deviation": {"r²SCAN": 0.07, "LAK": 0.07, "HSE06": 0.08}, "least": {"r²SCAN": -0.27, "LAK": -0.27, "HSE06": -0.29}, "most": {"r²SCAN": -0.09, "LAK": -0.06, "HSE06": -0.07}}, "the binding energy of O 1s less In 3d's, less the same in crystalline In₂O₃, in eV": {"values": 8, "mean": {"r²SCAN": 0.26, "LAK": 0.27, "HSE06": 0.23}, "standard_deviation": {"r²SCAN": 0.12, "LAK": 0.12, "HSE06": 0.12}, "least": {"r²SCAN": 0.05, "LAK": 0.04, "HSE06": 0.04}, "most": {"r²SCAN": 0.42, "LAK": 0.44, "HSE06": 0.41}}, "the binding energy of O 1s less Zn 2p's, less the same in crystalline ZnO, in eV": {"values": 8, "mean": {"r²SCAN": -0.24, "LAK": -0.23, "HSE06": -0.21}, "standard_deviation": {"r²SCAN": 0.06, "LAK": 0.08, "HSE06": 0.07}, "least": {"r²SCAN": -0.33, "LAK": -0.32, "HSE06": -0.31}, "most": {"r²SCAN": -0.14, "LAK": -0.11, "HSE06": -0.09}}}